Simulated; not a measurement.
{"formula": "Sr4Ru3O10", "space_group": "I4/mmm", "property": "relaxed structure and formation energy", "method": {"name": "r²SCAN", "program": "dft", "known_error": "On oxides and halides in our tests, it missed measured formation enthalpies by 0.07 eV per atom and volumes by 1% on average. Its competing phases and elements may have used any of our builds. Put on one zero, their energies agreed within 0.13 meV per atom in nine of ten, but about one magnetic run in fifty ended in another state."}, "notes": ["A learned potential took the relaxation's first steps, and DFT finished it. No distortion of lower symmetry was looked for, except any that an order of spins or orbitals brings, so the crystal may be unstable against one.", "The hull is built from a list of measured and predicted phases of these elements, in the same method. Most of those were relaxed by a learned potential and then loosely by DFT, which in a few left the potential's cell as it was.", "In our tests the cohesive energies of 22 transition metals missed by 0.4 eV per atom on average, and a compound carries its elements' errors in proportion.", "The states at the Fermi level are averaged over about 0.1 eV.", "A label such as Sr1 counts that element's sites, in the structure's order.", "The formation energy is relative to fcc Sr (ferromagnetic in r²SCAN, unlike the real metal; the moments lower that metal by about 8 meV per Sr atom), hcp Ru and O₂ molecules.", "Without a U, r²SCAN can turn an insulating oxide or halide with moments into a metal.", "The calculation leaves out spin–orbit coupling, which is strong on Ru, and can change or remove the moments, and with them the order and any gap.", "r²SCAN can give a metal moments that are too large, or that the real one lacks, and can choose the wrong order."], "caution": "Some of these results are doubtful; see the notes after them.", "structure": {"cell": {"a": 3.929, "c": 28.294}, "sites": [["Sr", "4e", 0, 0, 0.2975], ["Sr", "4e", 0, 0, 0.4309], ["Ru", "2a", 0, 0, 0], ["Ru", "4e", 0, 0, 0.1407], ["O", "4c", 0, 0.5, 0], ["O", "4e", 0, 0, 0.0691], ["O", "4e", 0, 0, 0.2113], ["O", "8g", 0, 0.5, 0.1393]], "relaxed_in": "r²SCAN", "before_relaxation": {"source": "a calculated one from the Alexandria database", "space_group": "I4/mmm", "cell": {"a": 3.976, "c": 28.663}, "sites": [["Sr", "4e", 0, 0, 0.2971], ["Sr", "4e", 0, 0, 0.4308], ["Ru", "2a", 0, 0, 0], ["Ru", "4e", 0, 0, 0.1412], ["O", "4c", 0, 0.5, 0], ["O", "4e", 0, 0, 0.0693], ["O", "4e", 0, 0, 0.2118], ["O", "8g", 0, 0.5, 0.1395]]}}, "values": {"formation_energy_eV_per_atom": -2.169, "energy_above_hull_meV_per_atom": 11, "cohesive_energy_eV_per_atom": 5.37, "band_gap_eV": 0.0, "states_at_fermi_level_per_eV_per_atom": 0.17, "unenhanced_sommerfeld_coefficient_mJ_per_K2_per_mol_of_atoms": 0.41, "density_g_per_cm3": 6.19, "volume_Å3_per_atom": 12.85, "magnetic_order": "ferromagnetic", "kind_of_order_is_decided_in_this_method": false, "net_moment_μB_per_formula_unit": 6.07, "dimensions_of_bonding": 3, "is_polar": false, "nearest_neighbours_Å": {"Ru–O": 1.96, "Sr–O": 2.44}, "neighbours": {"Sr1": "9 O (1 at 2.44, 4 at 2.66 and 4 at 2.79 Å)", "Sr2": "12 O (4 at 2.77, 4 at 2.78 and 4 at 2.79 Å) [SrO₁₂ cuboctahedron]", "Ru1 and Ru2": "6 O at 1.96 to 2.03 Å [RuO₆ octahedron]", "O1, O2 and O4": "2 Ru at 1.96 to 2.03 Å (178 to 180° apart) and 4 Sr at 2.66 to 2.79 Å", "O3": "1 Ru at 2.00 Å and 5 Sr (1 at 2.44 and 4 at 2.79 Å)"}, "shortest_distances_of_other_pairs_Å": {"Sr–Ru": 3.28, "Sr–Sr": 3.78, "Ru–Ru": 3.93}, "lowest_mixture_of_other_formulas": [{"formula": "Sr3Ru2O7", "space_group": "Ccce", "share_of_atoms": 0.706, "formation_energy_eV_per_atom": -2.233, "structure_is_from": "the Materials Project"}, {"formula": "SrRuO3", "space_group": "Pnma", "share_of_atoms": 0.294, "formation_energy_eV_per_atom": -2.052, "structure_is_from": "the Materials Project"}], "energy_above_that_mixture_meV_per_atom": 10}, "measured": ["Measured on Sr4Ru3O10 (Cmce): volume 12.87 Å³/atom (diffraction)."], "notes_on_the_results": {"notes": ["Through its 9 O, Sr1 shares faces with 5 Sr and 4 Ru, edges with 4 Sr, and corners with 8 Sr and 1 Ru. Through its 12 O, Sr2 shares faces with 6 Sr and 8 Ru, and corners with 12 Sr. Through its 6 O, Ru1 shares faces with 8 Sr, and corners with 6 Ru (Ru–O–Ru 180°). Through its 6 O, Ru2 shares faces with 8 Sr, and corners with 1 Sr and 5 Ru (Ru–O–Ru 178 to 180°).", "The crystal lies 11 meV per atom above another structure of this formula, a measured one (COD 1531229) in space group Cmce. That structure has a formation energy of −2.180 eV per atom and 12.8 Å³ per atom, and is listed with 34 atoms in its primitive cell. On its own mesh of k-points, that structure's gap is zero in r²SCAN (a full calculation may find another magnetic order, and a gap that differs by about 1 eV).", "The magnetic order is undecided, since the lowest states are too close to rank with confidence."]}, "run_times": {"relaxation_and_ground_state": ["The learned potential PET-MAD, first guess at the structure, which DFT may not use (17 atoms): 15 s on 4 vCPUs (AMD EPYC).", "r²SCAN single point, 6 runs (17 atoms): from 10 s (144 k-points, light settings) to 25 s (144 k-points, spin-polarised, light settings) on 4 vCPUs (AMD EPYC), summing to 1.7 min.", "r²SCAN single point, 12 runs (spin-polarised): from 13 s (17 atoms, 576 k-points, light settings) to 2.1 min (68 atoms, 150 k-points) on 16 vCPUs (AMD EPYC), summing to 6.8 min.", "r²SCAN relaxation, 3 runs (spin-polarised): from 16 s (17 atoms, 200 k-points, 6 steps) to 5.4 min (68 atoms, 150 k-points, 7 steps) on 16 vCPUs (AMD EPYC), summing to 7.1 min.", "r²SCAN single point with band energies (17 atoms, 400 k-points, bands at 119 k-points, spin-polarised): 25 s on 16 vCPUs (AMD EPYC).", "Together these used 3.9 vCPU-hours."]}}